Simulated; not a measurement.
{"formula": "Ca3NiCu8", "space_group": "R-3m", "property": "Bader charges", "method": {"name": "r²SCAN, with Bader's analysis of the density", "program": "our DFT code", "known_error": "In our tests on over 100 crystals, our DFT code's and VASP's mean charges of an element differed by 0.01 e in the median, and by about 0.3 e at most, in perchlorates, where our DFT code's match a calculation with all the electrons."}, "notes": ["Sites are numbered by element in the order of the structure's list, and are given only where an element's atoms differ by 0.05 e or more.", "A Bader charge is not an oxidation state: in a salt it's usually smaller, and in an alloy it also counts how the atoms share the space.", "Our own script averages the atoms' charges, and gives any maximum of the density on a bond between two like atoms of a non-metal or metalloid to those atoms.", "Electrons between the atoms, as in an electride, count as an atom's unless the density has a maximum there."], "structure": {"cell": {"a": 5.112, "c": 24.748}, "sites": [["Ca", "3a", 0, 0, 0], ["Ca", "6c", 0, 0, 0.1422], ["Ni", "3b", 0, 0, 0.5], ["Cu", "6c", 0, 0, 0.3319], ["Cu", "18h", 0.1647, 0.8353, 0.4146]], "relaxed_in": "r²SCAN", "starting_structure": "a calculated one from the Open Quantum Materials Database"}, "values": {"mean_charges_e": {"Ca": 1.32, "Ni": -0.71, "Cu": -0.41}, "charges_of_unlike_sites_e": {"Ca1": 1.39, "Ca2": 1.29, "Cu1": -0.29, "Cu2": -0.44}, "mean_basin_volumes_Å3": {"Ca": 13.2, "Ni": 17.9, "Cu": 16.1}}, "ground_state": {"method": "r²SCAN", "program": "our DFT code", "energy_above_hull_meV_per_atom": 8, "magnetic_order": "none"}, "run_times": {"this_property": ["Our DFT code, r²SCAN single point with Bader charges (12 atoms, 500 k-points): 85 s on 4 vCPUs (Intel Xeon)."]}}